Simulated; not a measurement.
{"material": "amorphous Ge₆₈Ti₂₂Si₁₀ oxide", "family": "optical oxide films and glasses", "design": {"base": "Ge", "second": "Ti", "second_percent": 22, "third": "Si", "third_percent": 10, "fourth": null, "fourth_percent": 0}, "nominal_atomic_percent": {"Ge": 22.67, "O": 66.67, "Si": 3.33, "Ti": 7.33}, "method": "One cell of this glass, which learned potentials quenched from the melt and DFT then relaxed. One cell's values scatter about the glass's. Springs kept the hot anions from pairing. So fast a quench leaves more disorder than a real glass has, and the composition may really crystallise or unmix. VASP then calculated the cells in r²SCAN+rVV10 at one k-point, without spin. A cell counts as relaxed if no force is over 0.15 eV/Å. A learned potential proposes how the ions follow a strain or a field, and directions in which it slides are pinned. That can leave one cell's modulus a fifth too high. The moduli are Voigt's averages, an upper bound. Neighbours are counted within 1.32 times the cation's usual distance to its three nearest anions, and their means are over the cations. The mean bond length averages each kind of bond's median. The formation energy is from the elements' crystals and molecules, whose runs had their own cutoff and k-meshes, with no correction. The electrons' responses are plain r²SCAN's. The spectrum is of independent electrons on a finer mesh, with the empty bands raised by HSE06's shift. Tauc's line is fitted where α is 30,000 to 200,000 per cm, and no gap is given where it ends well below the cells' lowest transitions. The index is at 633 nm, from ε∞ in a finite field, with that spectrum's dispersion.", "check_against_measurements": {"summary": "Against measurements on dense films and bulk glasses of oxides and oxynitrides, this method's mean error, and its root-mean-square error in a change, were: density 1% low and 5% (45 cases); Young's modulus 18% low and 21% (29 cases); index 1% high and 3% (34 cases); dielectric constant κ 3% low and 37% (76 cases); Tauc gap 13% low and 23% (31 cases, and 1 with no value). Over amorphous materials of all sorts, they were 1% high and 2% for 50 bond lengths, and 1% high and 13% for 53 coordination numbers. No formation energy or thermal conductivity was compared.", "properties": {"density": {"bar": "met", "least_change_taken_as_resolved": "12%"}, "Young's modulus": {"bar": "missed, with an error in a change of 21% (23% among films), against a bar of 11% and 64% for predicting no change", "least_change_taken_as_resolved": "26%"}, "refractive index": {"bar": "missed, with an error in a change of 4.1% among films, against a bar of 3.5% and 19% for predicting no change", "least_change_taken_as_resolved": "7%"}, "dielectric constant κ": {"bar": "missed, with an error in a change of 37% (45% among films), against a bar of 15% and 90% for predicting no change", "least_change_taken_as_resolved": "57%"}, "Tauc gap": {"bar": "missed, with an error in a change of 23%, against a bar of 9% and 39% for predicting no change", "least_change_taken_as_resolved": "26%"}, "mean bond length": {"bar": "missed, with an error in a change of 2.7% among films, against a bar of 2% and 22% for predicting no change", "least_change_taken_as_resolved": "4%"}, "mean coordination number": {"bar": "missed, with an error in a change of 13% (15% among films), against a bar of 10% and 69% for predicting no change", "least_change_taken_as_resolved": "17%"}}}, "atoms_in_the_cell": {"Ge": 23, "O": 68, "Si": 3, "Ti": 8}, "density_g_per_cm3": 3.314, "youngs_modulus_gpa": 43.227, "mean_coordination": 4.088, "mean_bond_length_angstrom": 1.756, "formation_energy_ev_per_atom": -2.19, "bulk_modulus_gpa": 23.727, "shear_modulus_gpa": 18.066, "failures": [], "structure_from_the_learned_potential": {"cubic_cell_side_angstrom": 11.765, "positions_angstrom": {"Ge": [[1.859, 10.242, 10.055], [2.106, 5.588, 7.77], [7.627, 7.065, 0.054], [6.113, 11.041, 9.003], [0.036, 6.392, 5.739], [9.671, 1.765, 3.38], [8.912, 6.643, 9.091], [7.833, 4.158, 7.6], [2.858, 6.989, 2.555], [0.589, 2.88, 8.866], [0.662, 4.878, 1.93], [4.398, 11.397, 11.424], [10.184, 1.005, 0.22], [1.298, 2.429, 11.747], [1.808, 1.378, 6.427], [4.892, 1.203, 6.917], [0.348, 3.422, 4.687], [9.902, 8.526, 7.112], [9.618, 6.257, 2.321], [0.55, 10.638, 5.251], [3.68, 1.361, 2.013], [4.181, 8.631, 8.65], [4.806, 11.324, 4.286]], "O": [[4.788, 0.112, 9.802], [5.235, 2.805, 7.458], [2.119, 1.62, 1.276], [2.952, 7.816, 4.074], [3.826, 5.561, 2.74], [0.511, 1.525, 7.666], [11.427, 7.434, 4.465], [8.046, 3.743, 5.926], [1.748, 2.927, 5.637], [5.762, 9.376, 8.609], [3.401, 8.079, 1.321], [2.916, 9.852, 8.716], [1.849, 2.64, 10.071], [1.283, 6.494, 2.008], [0.848, 8.871, 10.455], [6.304, 5.046, 7.62], [11.111, 7.165, 7.227], [8.436, 5.947, 1.072], [4.125, 10.071, 5.294], [10.229, 7.853, 2.217], [8.529, 8.011, 8.052], [10.861, 9.449, 8.343], [3.206, 0.984, 7.384], [9.545, 9.039, 5.554], [11.23, 4.751, 5.418], [4.731, 1.011, 0.648], [1.575, 6.815, 8.886], [3.709, 11.648, 2.953], [6.161, 0.154, 7.494], [1.644, 0.237, 5.124], [4.199, 2.714, 2.933], [5.351, 9.961, 0.039], [8.548, 0.53, 3.84], [8.745, 9.756, 3.193], [6.332, 4.556, 3.562], [1.453, 9.338, 6.018], [9.092, 5.271, 8.048], [1.234, 3.893, 3.257], [3.878, 7.823, 7.138], [10.982, 2.084, 4.522], [9.781, 0.703, 8.747], [1.056, 4.102, 0.422], [8.09, 2.785, 8.666], [9.041, 1.932, 11.01], [10.451, 6.96, 9.914], [9.829, 11.091, 11.684], [7.478, 11.092, 10.067], [10.71, 4.921, 2.052], [10.452, 1.403, 1.878], [1.758, 6.249, 6.159], [10.691, 3.106, 9.311], [7.578, 11.341, 1.466], [11.146, 11.233, 6.417], [4.103, 7.776, 10.171], [2.713, 10.866, 11.443], [4.475, 4.508, 5.569], [8.743, 3.207, 3.168], [11.557, 10.195, 3.767], [8.207, 8.707, 11.738], [11.739, 1.389, 11.324], [5.967, 7.129, 0.571], [3.702, 4.979, 8.035], [0.739, 11.372, 9.374], [6.359, 10.794, 3.744], [4.969, 1.065, 5.18], [0.954, 4.293, 7.951], [7.625, 6.371, 10.213], [8.83, 5.985, 3.879]], "Si": [[7.812, 11.043, 3.068], [9.374, 2.143, 9.424], [4.902, 4.36, 7.125]], "Ti": [[8.107, 10.499, 11.691], [10.269, 8.869, 3.779], [4.67, 8.239, 0.075], [7.996, 4.412, 4.235], [0.09, 7.829, 9.195], [11.15, 11.432, 8.204], [3.087, 8.636, 5.651], [4.594, 4.289, 3.744]]}}, "structure_relaxed_by_dft": {"cubic_cell_side_angstrom": 11.736, "positions_angstrom": {"Ge": [[1.866, 10.228, 10.032], [2.105, 5.594, 7.745], [7.595, 7.027, 0.061], [6.115, 10.992, 8.971], [0.029, 6.377, 5.719], [9.642, 1.755, 3.381], [8.884, 6.629, 9.06], [7.805, 4.145, 7.582], [2.842, 6.989, 2.544], [0.575, 2.892, 8.837], [0.668, 4.856, 1.917], [4.413, 11.381, 11.397], [10.164, 0.976, 0.226], [1.296, 2.411, 11.701], [1.811, 1.375, 6.417], [4.89, 1.202, 6.913], [0.354, 3.415, 4.679], [9.892, 8.521, 7.087], [9.6, 6.229, 2.316], [0.541, 10.615, 5.223], [3.668, 1.36, 2.019], [4.171, 8.581, 8.627], [4.779, 11.291, 4.289]], "O": [[4.801, 0.119, 9.769], [5.253, 2.806, 7.442], [2.112, 1.618, 1.275], [2.931, 7.811, 4.064], [3.812, 5.56, 2.724], [0.494, 1.536, 7.637], [11.39, 7.411, 4.428], [8.022, 3.715, 5.91], [1.762, 2.929, 5.629], [5.757, 9.326, 8.575], [3.38, 8.102, 1.325], [2.917, 9.818, 8.689], [1.851, 2.632, 10.027], [1.272, 6.484, 1.981], [0.834, 8.873, 10.453], [6.291, 5.061, 7.59], [11.083, 7.148, 7.209], [8.42, 5.901, 1.064], [4.104, 10.052, 5.323], [10.21, 7.83, 2.179], [8.506, 8.003, 8.018], [10.862, 9.43, 8.323], [3.202, 0.989, 7.388], [9.547, 9.06, 5.53], [11.181, 4.737, 5.395], [4.743, 1.018, 0.667], [1.59, 6.841, 8.851], [3.678, 11.609, 2.956], [6.163, 0.14, 7.461], [1.662, 0.227, 5.11], [4.197, 2.707, 2.945], [5.368, 9.934, 0.021], [8.516, 0.519, 3.843], [8.705, 9.71, 3.174], [6.313, 4.568, 3.55], [1.42, 9.296, 5.997], [9.075, 5.261, 8.01], [1.257, 3.887, 3.254], [3.85, 7.76, 7.123], [10.96, 2.07, 4.517], [9.755, 0.706, 8.744], [1.042, 4.088, 0.4], [8.051, 2.787, 8.672], [9.007, 1.914, 11.009], [10.417, 6.943, 9.897], [9.822, 11.028, 11.653], [7.485, 11.045, 10.032], [10.687, 4.884, 2.079], [10.433, 1.387, 1.883], [1.757, 6.233, 6.119], [10.652, 3.113, 9.308], [7.567, 11.328, 1.459], [11.125, 11.226, 6.397], [4.098, 7.744, 10.159], [2.727, 10.842, 11.425], [4.448, 4.503, 5.563], [8.714, 3.203, 3.159], [11.523, 10.182, 3.73], [8.185, 8.668, 11.725], [11.719, 1.351, 11.289], [5.939, 7.101, 0.599], [3.689, 4.959, 8.036], [0.772, 11.368, 9.323], [6.324, 10.748, 3.728], [4.946, 1.07, 5.169], [0.922, 4.321, 7.934], [7.583, 6.362, 10.175], [8.804, 5.988, 3.877]], "Si": [[7.78, 11.009, 3.059], [9.339, 2.142, 9.423], [4.889, 4.359, 7.117]], "Ti": [[8.094, 10.458, 11.667], [10.245, 8.847, 3.743], [4.658, 8.223, 0.086], [7.971, 4.411, 4.229], [0.091, 7.821, 9.197], [11.126, 11.421, 8.185], [3.065, 8.609, 5.651], [4.578, 4.29, 3.742]]}}, "run_times": ["melt and quench on the learned potential PET-MAD-S 1.6 (with VASP's single points, to correct its pressure), 6 runs (99 to 102 atoms): 7,635 to 11,663 s each on 4 vCPUs (AMD EPYC).", "r²SCAN+rVV10 relaxation in VASP, 6 runs (99 to 102 atoms): 599 to 1,730 s each on 16 vCPUs (AMD EPYC).", "r²SCAN response to a field in VASP, 4 runs (99 to 102 atoms): 1,769 to 3,824 s each on 16 vCPUs (AMD EPYC, Intel Xeon).", "r²SCAN response to a field in VASP (again, by damped steps, as the Born charges had missed their sum rule), 3 runs (99 atoms): 1,818 to 4,972 s each on 16 vCPUs (AMD EPYC, Intel Xeon).", "r²SCAN+rVV10 force constants in VASP, 4 runs (99 to 102 atoms): 1,645 to 2,140 s each on 16 vCPUs (AMD EPYC).", "r²SCAN+rVV10 elastic constants in VASP, 5 runs (99 to 102 atoms): 2,586 to 4,510 s each on 16 vCPUs (AMD EPYC).", "HSE06 levels in VASP, 4 runs (99 to 102 atoms): 329 to 501 s each on 16 vCPUs (AMD EPYC).", "r²SCAN optical spectrum in VASP, 4 runs (99 to 102 atoms): 701 to 1,013 s each on 16 vCPUs (AMD EPYC, Intel Xeon).", "r²SCAN+rVV10 elastic constants in VASP, with no result: 2,559 s on 16 vCPUs (AMD EPYC)."]}